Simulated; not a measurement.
{"formula": "Cs2ZnSn", "space_group": "Cmcm", "property": "orbital make-up of the electronic states", "method": {"name": "r²SCAN, with Löwdin's projections of the states", "program": "our DFT code", "known_error": "In our tests on 61 crystals, our DFT code and VASP agreed within 0.05 eV on a centre and 1 point on a share nine times in ten, but another choice of orbitals often changes a share by 10 to 60% of itself, and typically moves a centre by 0.1 eV, or by 0.3 for an early metal's d and 0.7 for a metal's p."}, "notes": ["Our DFT code projects the states on free atoms' orbitals, made orthogonal by Löwdin's method, and our own script averages over energy, so counts and shares are approximate.", "A shell's centre is the mean energy of the middle 80% of its filled states, over all its element's atoms, and its marks are the means around their 10% and 90% points. Its count includes its share of the bonds, so a formally empty shell has one too.", "In our tests against measurement (in arXiv:1505.05245 and arXiv:2007.11150), r²SCAN put the d states of Zn and Cd 1.6 to 3.2 eV too high.", "Energies are from the valence-band top, and states are counted down to −17 eV. A shell may have gaps between its marks, so its centre is a mean and needn't be a level. Weight in a distant band can pull a mark far out, and the centre too.", "The shares of the highest filled and the lowest empty state are means over any states that are degenerate with them. Those within 0.3 eV can differ, since a flatter band nearby can outweigh that state.", "The empty d shell of Cs isn't projected on, so the other atoms' shares take in part of that weight.", "These states are calculated without spin–orbit coupling, which would split Cs 5p and Sn 5p."], "caution": "Some of these results are doubtful; see the notes after them.", "values": {"filled_shells": {"Cs 5p": {"electrons_per_atom": 6.0, "centre_eV": -10.26, "lower_mark_eV": -10.6, "upper_mark_eV": -9.9}, "Zn 3d": {"electrons_per_atom": 10.0, "centre_eV": -7.11, "lower_mark_eV": -7.4, "upper_mark_eV": -6.8}, "Sn 5s": {"electrons_per_atom": 1.7, "centre_eV": -6.45, "lower_mark_eV": -8.0, "upper_mark_eV": -2.9}, "Sn 5p": {"electrons_per_atom": 4.0, "centre_eV": -1.08, "lower_mark_eV": -3.4, "upper_mark_eV": -0.2}}, "shares_within_0.3_eV_of_the_valence_band_top_percent": {"Sn 5p": 77, "Zn 3d": 1, "the rest": 22}, "shares_within_0.3_eV_of_the_conduction_band_bottom_percent": {"Sn 5p": 12, "Sn 5s": 1, "the rest": 88}, "shares_of_the_highest_filled_state_percent": {"Sn 5p": 81, "Zn 3d": 1, "the rest": 18}, "shares_of_the_lowest_empty_state_percent": {"Sn 5p": 13, "the rest": 86}}, "structure": {"cell": {"a": 12.083, "b": 8.257, "c": 7.077}, "sites": [["Cs", "8g", 0.1645, 0.3384, 0.25], ["Zn", "4a", 0, 0, 0], ["Sn", "4c", 0, 0.7727, 0.25]], "relaxed_in": "r²SCAN", "starting_structure": "a calculated one from the Open Quantum Materials Database"}, "ground_state": {"method": "r²SCAN", "program": "our DFT code", "energy_above_hull_meV_per_atom": 0, "magnetic_order": "none"}, "notes_on_the_results": {"notes": ["The highest energy at which Cs 5p holds most of the states is −9.84 eV, and the next band begins 1.65 eV above that.", "The rest of the states lies in shells that aren't named, such as most elements' outer s, or in no orbital, as between the atoms. At the conduction-band bottom it is so large that the named shells are a poor description. Most metals' empty p shells aren't projected on, so their neighbours' counts and shares take in part of that weight.", "The remaining notes are on the crystal's structure and ground state.", "At its size, the gap in r²SCAN is typically 20 to 40% too narrow, by our tests, and can be under half the real one."]}, "run_times": {"this_property": ["Our DFT code, r²SCAN single point with density of states (8 atoms, 100 k-points, 8×8×8 k-mesh for the density of states): 36 s on 16 vCPUs (Intel Xeon)."]}}